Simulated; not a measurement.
{"step": "a step that breaks Si84–Si89, O227–H239 and S238–H240 and forms Si89–H240 and S238–H239, which the search gave in place of Si• + H₂S → Si–SH + H", "site": "a dangling bond on Si, backed by two Si and one O", "place": "0.4 Å into the Si from interface 1, the upper (001) face of Si under HfO₂", "stack": "HfO₂ on Si(001)", "model": "The clean cell has 237 atoms and is 10.9 × 10.9 Å in the plane. It repeats 17 Å of Si and 14 Å of amorphous HfO₂, with no vacuum. The cell is a periodic stack of 17 Å of Si(001), at its own r²SCAN lattice in the plane, and 14 Å of amorphous HfO₂, of about 10.0 g/cm³. The channel's two faces have 24 Si–O and 4 Si–H bonds, and 2 Si–Si between their own atoms. The film has just enough oxygen to close every shell. The learned potentials NEP89 and PET-MAD melted the film and cooled it over about 160 ps, with restraints that kept the faces' chosen bonds, the layers and a small dipole, and kept it from crystallising. It was chosen from several such quenches for a clean gap and a weak field in the channel, in r²SCAN. r²SCAN made and undid 24 defects in it, to let it settle, and relaxed its atoms and its period. A real interface has many local structures, and this is only one model.", "method": "Plane-wave PAW DFT in our DFT code, with waves that fade out about a cutoff of 510 eV and end at 561, the one k-point (¼, ¼, ¼) and 0.01 eV of Gaussian smearing. A model of springs sketched routes for this step, with its possible partners and the sides from which they meet. PET-MAD and another learned potential followed those, and proposed 6 routes. The meta-GGA r²SCAN took a single point at each one's top, and relaxed the ends of each, with all atoms free in a fixed lattice. It ran a climbing-image nudged elastic band of five inner images on 2 of them, and the one with about the lowest top is given, with a preference for the named bonds and for low ends. The screened hybrid HSE06 then relaxed that route's ends and band again. The values in the double range-separated hybrid HISS and the long-range corrected hybrid LC-ωPBE are single points on HSE06's structures. The values in r²SCAN+rVV10 and the GGA RPBE are single points on r²SCAN's structures. The periodic images of each stage's fitted dipole are removed by this study's own model of layered dielectrics. Every functional's start, top and end were solved with a search for lower electronic states. This is one step at one site of one model, and another mechanism can be lower. The energies have no vibrations, tunnelling or temperature.", "known_errors": "Against 10 measured activation energies of H₂'s reaction with dangling bonds and of the H's loss, with zero-point terms, HSE06 was 0.35 eV off on average (16% of their size). That missed our marks, but beat predicting no change between like cases. The others' mean misses were: HISS 0.36 eV (17%), r²SCAN 0.39 eV (18%). At the Si and Ge of a channel, its barriers counted from H₂ in the gas were on average 0.33 eV too low (21%), and its energies to free an H atom 0.48 eV too high (18%). Some of the measured barriers count from H₂ dissolved in the oxide, which could move that first error by 0.1 eV (6%) either way. Those are all in Si, SiGe, SiC or SiO₂, and no other material's, passivant's or step's energy was checked. In 162 cases drawn at random, a wider search from another seed found a top over 0.1 eV lower in r²SCAN for 11, by up to 1.05 eV (65% of its barrier). In 124 cases, VASP's r²SCAN barrier on the same structures differed by 0.01 eV on average (0.9%). A site alone was relaxed once from the clean stack's structure, with no search for lower forms. ", "notes": ["The path was begun for the named step, so a more direct one between these ends can be much lower.", "In HSE06 and r²SCAN the step between the relaxed ends differs from its name, as O227–H239 also breaks, S238–H239 also forms and Si102–S238 is bonded at both ends.", "In HSE06 and r²SCAN the molecule has already come apart at the start, which lacks S238–H239.", "In HSE06 and r²SCAN the H that is given off ends bonded to Si89, and not as a free atom.", "The two paths differ in whether Si84–Si89 changes, so some of the functionals' spread may come from that.", "In HSE06, HISS, r²SCAN, r²SCAN+rVV10 and RPBE the start has an electron in the stack's own bands, or on atoms further from the site. Its energy then may depend on this thin cell, so no barrier or reaction energy uses it.", "In LC-ωPBE the start has spin or a change of bonds elsewhere in the stack. Its energy then depends on this thin cell, so no barrier or reaction energy uses it."], "conventions": "The reaction energy is the end's less the start's. Each is this route's own local minimum, with the reactants or the products side by side, and their lowest form can lie well under it. Atoms keep their numbers in the clean stack, but for added ones and the site's own H, which follow those, and z runs across the layers. Each near atom is given in one periodic image, so a bond may cross the cell's edge. An IAO charge is an atom's charge in our DFT code's intrinsic atomic orbitals.", "bonds_in_HSE06": {"broken": ["Si84–Si89", "O227–H239", "S238–H240"], "formed": ["Si89–H240", "S238–H239"]}, "reverse_barrier_eV": {"HSE06": 0.33, "HISS": 0.49, "LC-ωPBE": 0.69, "r²SCAN": 0.39, "r²SCAN+rVV10": 0.37, "RPBE": 0.2}, "eV over the neutral dangling bond alone and H₂S in the gas": {"top": {"HSE06": 0.75, "HISS": 0.87, "LC-ωPBE": 1.1, "r²SCAN": 0.46, "r²SCAN+rVV10": 0.06, "RPBE": 1.28}, "end": {"HSE06": 0.42, "HISS": 0.38, "LC-ωPBE": 0.42, "r²SCAN": 0.07, "r²SCAN+rVV10": -0.31, "RPBE": 1.07}}, "paths": {"HSE06": {"distance_along_it_angstrom": [0.0, 1.05, 1.92, 2.71, 3.41, 3.97, 4.71], "uncorrected_energy_eV": [0.0, 0.1, 0.21, 0.8, 0.49, 0.52, 0.41], "lengths_angstrom": {"Si84–Si89": [2.35, 2.36, 2.35, 2.47, 2.56, 2.65, 2.66], "Si89–H240": [3.96, 3.16, 2.72, 1.94, 1.56, 1.55, 1.55], "O227–H239": [0.98, 0.99, 0.99, 1.0, 1.0, 1.08, 1.91], "S238–H239": [2.1, 1.97, 1.98, 1.95, 2.02, 1.79, 1.35], "S238–H240": [1.35, 1.35, 1.35, 1.72, 2.62, 2.93, 2.95]}}, "r²SCAN": {"distance_along_it_angstrom": [0.0, 1.04, 1.82, 2.62, 3.4, 3.91, 4.56], "uncorrected_energy_eV": [0.0, 0.1, 0.2, 0.67, 0.32, 0.39, 0.24], "lengths_angstrom": {"Si89–H240": [3.94, 3.15, 2.73, 1.95, 1.56, 1.55, 1.55], "O227–H239": [0.99, 1.0, 1.0, 1.01, 1.01, 1.17, 1.88], "S238–H239": [2.08, 1.95, 1.96, 1.92, 2.0, 1.69, 1.36], "S238–H240": [1.35, 1.35, 1.35, 1.71, 2.7, 2.92, 2.96]}}}, "hydrogen's_vibrations_in_r²SCAN": {"moving_atoms_with_all_others_held": ["H239", "H240"], "harmonic_modes_per_cm": {"start": [404, 731, 777, 958, 2521, 3178], "top": ["918i", 609, 790, 871, 1066, 2691], "end": [457, 488, 618, 801, 1771, 2434]}, "zero_point_energy_to_add_eV": {"barrier": {"H": -0.158, "D": -0.111}, "reverse_barrier": {"H": -0.034, "D": -0.024}, "reaction_energy": {"H": -0.124, "D": -0.088}}}, "rates": {"about": "Estimates as (kT/h) exp(−barrier/kT), with any zero-point term above, and with no entropy or tunnelling. They are for atoms that already lie as at that end, so the supply of a reactant isn't in them. A barrier under 0.15 eV has none, nor has a path with no top between its ends, or an end that is held or that lies over a dip. The isotope ratio is from the harmonic partition functions of the modes above. An error of 0.1 eV is a factor of 18 at 125 °C, and of 6 at 400 °C.", "reverse at 125 °C": {"log10_per_second": {"HSE06": 9.2, "HISS": 7.1, "LC-ωPBE": 4.6, "r²SCAN": 8.4, "r²SCAN+rVV10": 8.7, "RPBE": 10.8}, "spread_in_decades": 6.2, "rate_over_that_with_D_for_every_moving_H": 1.6}, "reverse at 400 °C": {"log10_per_second": {"HSE06": 10.9, "HISS": 9.7, "LC-ωPBE": 8.2, "r²SCAN": 10.5, "r²SCAN+rVV10": 10.6, "RPBE": 11.9}, "spread_in_decades": 3.7, "rate_over_that_with_D_for_every_moving_H": 1.5}}, "electrons_in_HSE06": {"gap of Si, eV": 1.13, "start": {"iao_charges": {"S238": -0.22, "H239": 0.36, "H240": 0.12, "Si102": 0.72}, "hirshfeld_spins": {"Si83": 0.04, "Si86": 0.04, "Si80": 0.03, "Si75": 0.03}}, "top": {"iao_charges": {"S238": -0.41, "H239": 0.34, "H240": -0.03, "Si102": 0.72}, "hirshfeld_spins": {"S238": 0.16, "H240": 0.13, "Si89": 0.09, "Si84": 0.07}, "localised orbitals over the valence edge of Si": [{"eV": 1.08, "spin": "up", "filling": 1.0, "largest_shares": {"H240": 0.16, "S238": 0.14, "Si84": 0.08, "Si89": 0.06}}]}, "end": {"iao_charges": {"S238": -0.27, "H239": 0.14, "H240": -0.09, "Si102": 0.74}, "hirshfeld_spins": {"Si84": 0.27, "H240": 0.12, "Si89": 0.1, "Si99": 0.07}, "localised orbitals over the valence edge of Si": [{"eV": 0.79, "spin": "down", "filling": 0.0, "largest_shares": {"Si84": 0.23, "H240": 0.12, "Si89": 0.08, "Si99": 0.06}}]}}, "ends_in_HSE06": {"start": [{"atom": "S238", "bonds_angstrom": {"H240": 1.348, "Si102": 2.203, "Hf163": 3.08}, "bond_angles_degrees": [91.7, 112.5, 130.0]}, {"atom": "H239", "bonds_angstrom": {"O227": 0.981}}, {"atom": "H240", "bonds_angstrom": {"S238": 1.348}}, {"atom": "Si102", "bonds_angstrom": {"O107": 1.656, "S238": 2.203, "Si93": 2.317, "Si94": 2.332}, "bond_angles_degrees": [90.3, 107.6, 110.8, 112.0, 115.5, 118.5]}], "end": [{"atom": "S238", "bonds_angstrom": {"H239": 1.353, "Si102": 2.114, "Hf163": 3.206}, "bond_angles_degrees": [97.8, 99.7, 125.7]}, {"atom": "H239", "bonds_angstrom": {"S238": 1.353}}, {"atom": "H240", "bonds_angstrom": {"Si89": 1.548}}, {"atom": "Si102", "bonds_angstrom": {"O107": 1.657, "S238": 2.114, "Si93": 2.324, "Si94": 2.34}, "bond_angles_degrees": [89.3, 109.5, 110.8, 113.6, 114.4, 117.9]}]}, "near_atoms_in_HSE06_angstrom": {"start": {"H240": [-1.93, 1.09, 0.23], "S238": [-2.2, 0.17, 1.17], "Si89": [1.7, 0.56, -1.29], "H239": [-0.52, -0.78, 2.01], "Si99": [0.77, 2.35, -0.08], "O110": [0.47, 1.95, 1.48], "Si81": [0.26, -0.8, -2.66], "O227": [0.1, -0.74, 2.77], "Si94": [-1.26, -2.24, -1.57], "Si102": [-2.97, -1.23, -0.35], "O108": [0.11, -3.11, 1.2], "Si98": [3.32, -0.6, 0.03], "O109": [2.77, -1.29, 1.42], "Hf146": [-0.33, 1.4, 3.2], "Si96": [-1.02, 3.21, -1.4], "Hf141": [1.53, -2.27, 2.62], "Si88": [-2.52, 1.85, -2.66], "Si93": [-4.07, 0.51, -1.41], "Si84": [3.02, 1.85, -2.75], "O199": [-1.83, 0.24, 4.03], "O195": [-1.85, 2.62, 3.06], "O107": [-3.88, -2.38, 0.44], "O139": [-2.36, -2.62, 3.1], "O145": [0.06, -3.16, 3.95], "Hf185": [-1.26, -1.59, 4.67], "Hf163": [-3.58, 1.37, 3.64], "O177": [-4.46, -0.56, 3.32], "Si101": [-4.95, -3.55, -0.11]}, "top, those over 0.1 Å from the start": {"H240": [0.0, 0.0, 0.0], "S238": [-1.55, 0.19, 0.72], "Si89": [1.53, 0.49, -1.1], "Si99": [0.78, 2.46, -0.02], "O110": [0.56, 2.14, 1.55], "Si102": [-2.82, -1.21, -0.28], "O109": [2.84, -1.27, 1.52], "Si93": [-3.99, 0.49, -1.33], "Si84": [2.94, 1.79, -2.65], "O199": [-1.9, 0.24, 3.93], "O107": [-3.77, -2.37, 0.48]}, "end, those over 0.1 Å from the start": {"H240": [0.61, -0.3, 0.02], "S238": [-2.12, 0.17, 1.04], "Si89": [1.5, 0.38, -1.05], "H239": [-1.23, -0.63, 1.68], "O110": [0.52, 2.05, 1.53], "O227": [0.15, -0.7, 3.0], "O109": [2.88, -1.27, 1.52], "Hf141": [1.45, -2.16, 2.67]}}, "other_routes_in_r²SCAN": ["Its top lies 0.05 eV over the given one's, and in it O139–H239 also breaks, S238–H239 also forms and Si102–S238 doesn't change as named."], "run_times": ["r²SCAN relaxation in our DFT code (237 atoms): 120 s on 16 vCPUs (AMD EPYC).", "r²SCAN single point with a search for lower states in our DFT code, 2 runs (236 to 237 atoms): 243 to 282 s each on 16 vCPUs (AMD EPYC).", "sketches of the reaction's routes from a model of springs: 5 s on 2 vCPUs (AMD EPYC).", "searches for saddles and their ends with a learned potential, and not DFT (239 atoms): 76 s on one shared H100.", "r²SCAN single point in our DFT code, 6 runs (239 atoms): 99 to 218 s each on 16 vCPUs (AMD EPYC).", "r²SCAN relaxation of a reaction's end in our DFT code, 7 runs (236 to 239 atoms): 223 to 1,823 s each on 16 vCPUs (AMD EPYC, Intel Xeon).", "search of the reaction's routes with the learned potential PET-MAD (239 atoms): 844 s on 16 vCPUs (Intel Xeon).", "r²SCAN relaxation of a reaction's end in our DFT code, 6 runs (239 atoms): 22 to 41 s each on one H100.", "r²SCAN elastic band in our DFT code, 2 runs (239 atoms): 135 to 180 s each on one H100.", "r²SCAN single point with a search for lower states in our DFT code, 3 runs (239 atoms): 16 to 29 s each on one H100.", "HSE06 relaxation in our DFT code (237 atoms): 712 s on 16 vCPUs (AMD EPYC).", "HSE06 single point with a search for lower states in our DFT code (237 atoms): 1,194 s on 32 vCPUs (AMD EPYC).", "HSE06 relaxation of a reaction's end in our DFT code, 2 runs (239 atoms): 32 to 39 s each on one H100.", "HSE06 elastic band in our DFT code (239 atoms): 441 s on one H100.", "HSE06 single point with a search for lower states in our DFT code, 3 runs (239 atoms): 62 to 80 s each on one H100.", "HSE06 relaxation of a reaction's end in our DFT code (236 atoms): 29 s on one H200.", "HSE06 single point with a search for lower states in our DFT code (236 atoms): 47 s on one H200.", "HISS single point with a search for lower states in our DFT code, 3 runs (239 atoms): 74 to 120 s each on one H100.", "HISS single point with a search for lower states in our DFT code (237 atoms): 1,365 s on 32 vCPUs (AMD EPYC).", "HISS single point with a search for lower states in our DFT code (236 atoms): 64 s on one H200.", "RPBE single point with a search for lower states in our DFT code, 3 runs (239 atoms): 18 to 19 s each on one H100.", "RPBE single point with a search for lower states in our DFT code, 2 runs (236 to 237 atoms): 197 to 220 s each on 16 vCPUs (AMD EPYC).", "r²SCAN+rVV10 single point with a search for lower states in our DFT code, 3 runs (239 atoms): 16 to 28 s each on one H100.", "r²SCAN+rVV10 single point with a search for lower states in our DFT code, 2 runs (236 to 237 atoms): 256 to 290 s each on 16 vCPUs (AMD EPYC).", "LC-ωPBE single point with a search for lower states in our DFT code, 3 runs (239 atoms): 143 to 221 s each on one H100.", "LC-ωPBE single point with a search for lower states in our DFT code, 2 runs (236 to 237 atoms): 120 to 148 s each on one H200.", "r²SCAN displacements of hydrogen in our DFT code, 3 runs (239 atoms): 1,456 to 1,581 s each on 16 vCPUs (AMD EPYC 9755)."]}